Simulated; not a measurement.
{"formula": "Hf2Zr4C3P3", "space_group": "C2/c", "property": "Bader charges", "method": {"name": "r²SCAN, with Bader's analysis of the density", "program": "our DFT code", "known_error": "In our tests on over 100 crystals, our DFT code's and VASP's mean charges of an element differed by 0.01 e in the median, and by about 0.3 e at most, in perchlorates, where our DFT code's match a calculation with all the electrons."}, "notes": ["A Bader charge is not an oxidation state: in a salt it's usually smaller, and in an alloy it also counts how the atoms share the space.", "Our own script averages the atoms' charges, and gives any maximum of the density on a bond between two like atoms of a non-metal or metalloid to those atoms.", "Electrons between the atoms, as in an electride, count as an atom's unless the density has a maximum there.", "The values leave out spin–orbit coupling."], "values": {"mean_charges_e": {"Hf": 1.92, "Zr": 1.85, "C": -2.15, "P": -1.59}, "mean_basin_volumes_Å3": {"Hf": 12.4, "Zr": 12.5, "C": 15.5, "P": 22.1}}, "structure": {"cell": {"a": 10.352, "b": 5.978, "c": 12.592, "beta": 105.9}, "sites": [["Hf", "8f", 0.049, 0.0835, 0.8963], ["Zr", "8f", 0.1184, 0.417, 0.1052], ["Zr", "8f", 0.2147, 0.4163, 0.3948], ["C", "4c", 0.25, 0.25, 0], ["C", "8f", 0.0819, 0.2457, 0.5], ["P", "4e", 0, 0.587, 0.25], ["P", "8f", 0.1647, 0.0813, 0.2498]], "relaxed_in": "r²SCAN", "starting_structure": "a calculated one from the Open Quantum Materials Database"}, "ground_state": {"method": "r²SCAN", "program": "our DFT code", "energy_above_hull_meV_per_atom": 68, "magnetic_order": "none"}, "run_times": {"this_property": ["Our DFT code, r²SCAN single point with Bader charges (24 atoms, 300 k-points): 82 s on 16 vCPUs (Intel Xeon)."]}}